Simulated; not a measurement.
{"formula": "Sr3Zn2Sn3", "space_group": "Cmcm", "property": "electric field gradients and quadrupole couplings", "method": {"name": "r²SCAN", "program": "dft", "known_error": "In our tests on 74 crystals, 83 quadrupole couplings of various elements lay typically 10% from the measured ones, and within 25% four times in five, though small ones can be far off."}, "notes": ["The gradients are for atoms at rest. Vzz is the tensor's principal value of largest size. A coupling is the size of eQVzz/h, for the isotope's tabulated quadrupole moment Q (Stone, IAEA, INDC(NDS)-0833, 2021). A site's number counts its element's sites in the structure's order.", "Spin–orbit coupling is left out, which can move the gradients at and beside Sn. In our tests it moved some heavy elements' by next to nothing, and Bi's in Bi₂Se₃ by over half."], "caution": "Some of these results are doubtful; see the notes after them.", "structure": {"cell": {"a": 4.926, "b": 11.524, "c": 16.013}, "sites": [["Sr", "4c", 0, 0.1284, 0.25], ["Sr", "8f", 0, 0.4074, 0.109], ["Zn", "8f", 0, 0.2891, 0.5962], ["Sn", "4c", 0, 0.8265, 0.25], ["Sn", "8f", 0, 0.1192, 0.0356]], "relaxed_in": "r²SCAN", "starting_structure": "a guess, made by putting other elements into a known structure and scaling its cell"}, "values": {"sites": {"Sr1": {"Vzz_1e21_V_per_m2": 2.22, "asymmetry": 0.07, "isotope": "87Sr", "quadrupole_coupling_size_MHz": 16.3, "highest_NQR_line_MHz": 2.72}, "Sr2": {"Vzz_1e21_V_per_m2": 4.1, "asymmetry": 0.22, "isotope": "87Sr", "quadrupole_coupling_size_MHz": 30.3, "highest_NQR_line_MHz": 5.02}, "Zn": {"Vzz_1e21_V_per_m2": -1.5, "asymmetry": 0.31, "Vzz_axis": "towards a neighbouring Sn", "isotope": "67Zn", "quadrupole_coupling_size_MHz": 4.42, "highest_NQR_line_MHz": 1.3}, "Sn1": {"Vzz_1e21_V_per_m2": -15.0, "asymmetry": 0.45}, "Sn2": {"Vzz_1e21_V_per_m2": 13.1, "asymmetry": 0.67}}}, "ground_state": {"method": "r²SCAN", "program": "dft", "energy_above_hull_meV_per_atom": 49, "magnetic_order": "none"}, "notes_on_the_results": {"notes": ["At Sr1, Sr2, Sn1 and Sn2, a coarser mesh of k-points may change the gradient by up to a quarter, or by 0.04 × 10²¹ V/m² where it is small."]}, "run_times": {"this_property": ["r²SCAN single point with electric field gradients, 2 runs (16 atoms): 27 s (240 k-points) and 35 s (480 k-points) on 16 vCPUs (Intel Xeon)."]}}